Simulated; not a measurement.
{"formula": "Fr2KInCl6", "space_group": "Fm-3m", "property": "electric field gradients and quadrupole couplings", "method": {"name": "r²SCAN+rVV10", "program": "dft", "known_error": "In our tests on 74 crystals, 83 quadrupole couplings of various elements lay typically 10% from the measured ones, and within 25% four times in five, though small ones can be far off."}, "notes": ["The gradients are for atoms at rest. Vzz is the tensor's principal value of largest size. A coupling is the size of eQVzz/h, for the isotope's tabulated quadrupole moment Q (Stone, IAEA, INDC(NDS)-0833, 2021).", "Spin–orbit coupling is left out, which can move the gradients at and beside In. In our tests it moved some heavy elements' by next to nothing, and Bi's in Bi₂Se₃ by over half.", "The remaining notes are on the crystal's structure and ground state.", "Nearly all the compounds of Fr from which the hull is built are copies of like elements' compounds, so a missing competing phase is likelier than usual.", "The gap of a halide in r²SCAN+rVV10 is typically 25 to 35% too narrow, by our tests."], "structure": {"cell": {"a": 10.907}, "sites": [["Fr", "8c", 0.25, 0.25, 0.25], ["K", "4a", 0, 0, 0], ["In", "4b", 0.5, 0.5, 0.5], ["Cl", "24e", 0.2694, 0, 0]], "relaxed_in": "r²SCAN+rVV10", "starting_structure": "a guess, made by putting other elements into another crystal's structure, with its cell estimated from like compounds, by learned potentials and a fit to DFT's volumes"}, "values": {"sites": {"Fr": {"Vzz_1e21_V_per_m2": 0.0}, "K": {"Vzz_1e21_V_per_m2": 0.0}, "In": {"Vzz_1e21_V_per_m2": 0.0}, "Cl": {"Vzz_1e21_V_per_m2": 10.4, "asymmetry": 0.0, "Vzz_axis": "along ⟨100⟩ (towards a neighbouring In)", "isotope": "35Cl", "quadrupole_coupling_size_MHz": 20.6, "highest_NQR_line_MHz": 10.3}}}, "ground_state": {"method": "r²SCAN+rVV10", "program": "dft", "energy_above_hull_meV_per_atom": 0, "magnetic_order": "none"}, "notes_on_the_results": {"notes": ["Among the atoms of Cl, Vzz lies along 3 different directions.", "By Löwdin's projections, Cl's p orbital along the axis of Vzz holds 1.73 electrons, and the two across it 1.94 each on average. These counts move charge from anions to cations, so they compare only between sites with like neighbours, and to about 0.03 electron. In our tests such counts followed large changes of a gradient, but not always those of about 10%."]}, "run_times": {"this_property": ["r²SCAN+rVV10 single point with electric field gradients (10 atoms, 5×5×5 k-mesh): 21 s on 4 vCPUs (Intel Xeon).", "r²SCAN+rVV10 single point (10 atoms, 5×5×5 k-mesh): 22 s on 4 vCPUs (Intel Xeon).", "Together these used 2.9 vCPU-minutes."]}}